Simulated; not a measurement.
{"formula": "TlVCl3", "space_group": "P6_3/mmc", "property": "effective masses", "method": {"name": "r²SCAN+U+rVV10 without spin–orbit coupling or phonons, as the bare bands' conductivity masses, averaged over each edge's carriers at 300 K", "program": "The DFT code and BoltzTraP2 26.3.1"}, "notes": ["A carrier's mass is the harmonic mean over directions.", "The distance to the next band is the least at one k-point, among the states within 0.1 eV of the edge.", "The masses are averaged over magnetic domains.", "Spin–orbit coupling on its heavy atoms can change the masses markedly.", "The moments are held in their order, which a real crystal may have lost at 300 K. Another order, even of nearly the same energy, can halve or double a heavy mass.", "These masses can depend strongly on the U, and with the same U two codes differed by a quarter in one of our tests. Real carriers in such a crystal may hop as small polarons, which are left out.", "The remaining notes are on the crystal's structure and ground state.", "In our tests on five chlorides and bromides, the gap in r²SCAN with a U was up to 1.5 eV too narrow.", "With spin–orbit coupling a gap in r²SCAN+U+rVV10 is usually too narrow, so it needn't be nearer the real one than the gap without.", "r²SCAN+U+rVV10 can choose the wrong magnetic order, or give one to a crystal that really has none."], "caution": "Some of these results are doubtful; see the notes after them.", "values": {"electron_mass_mₑ": 1.4, "electron_masses_by_direction_mₑ": {"in the ab plane": 1.9, "along c": 0.91}, "electron_density_of_states_mass_mₑ": 5.7, "effective_density_of_conduction_states_at_300_K_per_cm3": 3.4e+20, "distance_to_the_next_conduction_band_of_its_spin_eV": 0.0, "hole_mass_mₑ": 8.8, "hole_masses_by_direction_mₑ": {"in the ab plane": 9.1, "along c": 8.1}, "hole_density_of_states_mass_mₑ": 15, "effective_density_of_valence_states_at_300_K_per_cm3": 1.4e+21, "distance_to_the_next_valence_band_of_its_spin_eV": 0.0}, "structure": {"cell": {"a": 6.887, "c": 5.932}, "sites": [["Tl", "2c", "1/3", "2/3", 0.25], ["V", "2a", 0, 0, 0], ["Cl", "6h", 0.8341, 0.6682, 0.25]], "relaxed_in": "r²SCAN+U+rVV10 (U = 1 eV on V)", "starting_structure": "a calculated one from the Materials Project"}, "ground_state": {"method": "r²SCAN+U+rVV10", "program": "dft", "energy_above_hull_meV_per_atom": 0, "magnetic_order": "antiferromagnetic"}, "notes_on_the_results": {"notes": ["Two bands of one spin meet at the conduction bottom, to within 5 meV.", "HSE06 puts a band edge in another valley, so the masses may differ from these.", "The magnetic cell is twice as large as the crystal's primitive cell. That folds the bands, so the next band can be the same one, brought from another wavevector."], "on_the_method": {"known_error": "We have no test on magnets or on bands as narrow as its holes', whose masses depend strongly on the functional and the U, and whose real carriers often hop as small polarons."}}, "run_times": {"this_property": ["r²SCAN+U+rVV10 single point with band energies, 7 runs (20 atoms, 80 k-points, spin-polarised): from 13 s (bands at 1 k-point) to 3.7 min (bands at 320 k-points) on 16 vCPUs, summing to 6.9 min.", "BoltzTraP2, band interpolation and Boltzmann transport (20 atoms, 24 bands, 670 irreducible k-points): 18 s on 4 vCPUs (AMD EPYC).", "Together these used 1.9 vCPU-hours."]}}